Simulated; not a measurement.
{"material": "amorphous Sb₁₅Se₅₁S₃₄", "nominal_atomic_percent": {"S": 34.0, "Sb": 15.0, "Se": 51.0}, "how_its_cells_were_made": "A learned potential (a NEP) cooled 6 melts of about 100 atoms (starting temperature 1200 K) at 0.7 K/ps, under 0.3 GPa, and another, PET-MAD, annealed them. VASP, in r²SCAN+rVV10 without spin, then relaxed each glass's atoms and volume at 0 K. The melts were cooled under a load, which was chosen to bring six trial glasses near their measured densities. So fast a quench leaves more disorder than a real glass has, and the composition may really crystallise or unmix.", "cell": "Number 1 of 6. One cell's values scatter about the glass's.", "atoms_in_the_cell": {"S": 33, "Sb": 14, "Se": 49}, "structure": {"method": "A learned potential's quench, last relaxed in r²SCAN+rVV10 by our DFT code.", "cubic_cell_side_angstrom": 14.026, "positions_angstrom": {"S": [[1.6, 9.35, 7.15], [6.03, 3.45, 3.03], [2.03, 11.04, 8.21], [2.43, 0.7, 9.16], [13.93, 11.7, 12.71], [4.76, 8.5, 11.33], [12.15, 8.34, 11.82], [2.43, 13.02, 2.64], [1.58, 13.69, 10.72], [3.6, 10.72, 0.4], [4.76, 5.98, 0.87], [1.29, 8.43, 13.95], [4.91, 7.85, 7.84], [12.15, 13.27, 3.76], [2.42, 10.06, 3.66], [1.67, 0.5, 3.77], [7.74, 10.17, 12.23], [13.48, 4.74, 3.99], [9.35, 8.54, 0.68], [3.16, 4.96, 3.79], [4.25, 3.0, 6.68], [4.64, 11.62, 10.33], [4.87, 5.84, 7.66], [11.48, 13.6, 0.22], [5.61, 13.7, 6.47], [8.19, 13.71, 12.48], [3.5, 6.96, 11.26], [3.3, 8.2, 3.53], [12.7, 0.82, 10.54], [5.24, 8.59, 4.12], [4.27, 3.07, 10.85], [7.91, 8.49, 13.23], [14.02, 13.07, 6.56]], "Sb": [[3.67, 3.88, 1.61], [13.82, 2.75, 11.79], [10.21, 13.99, 2.36], [13.02, 9.88, 10.17], [1.95, 10.32, 12.56], [0.06, 6.89, 12.4], [6.41, 6.21, 2.68], [10.4, 10.88, 0.3], [7.77, 2.78, 1.51], [10.55, 5.0, 9.15], [2.08, 3.48, 5.47], [0.61, 6.4, 2.4], [13.59, 12.54, 1.02], [10.87, 5.17, 2.52]], "Se": [[6.59, 5.14, 6.31], [8.61, 5.31, 1.07], [8.41, 10.35, 7.88], [1.52, 5.67, 6.77], [5.42, 13.71, 10.25], [9.03, 4.99, 11.29], [10.58, 1.21, 10.27], [8.53, 7.86, 4.93], [1.94, 13.91, 5.91], [6.23, 8.32, 9.55], [7.72, 13.3, 10.36], [5.29, 11.8, 13.58], [4.3, 11.06, 8.24], [6.47, 2.82, 13.32], [9.18, 0.25, 5.74], [10.14, 2.54, 8.36], [8.29, 2.4, 4.91], [5.07, 1.55, 5.27], [4.67, 13.05, 2.86], [0.79, 9.87, 5.15], [10.9, 11.46, 10.51], [1.23, 4.6, 0.72], [9.29, 9.84, 10.23], [12.26, 10.44, 2.01], [11.87, 8.39, 8.3], [7.02, 5.16, 10.08], [1.29, 2.53, 8.76], [8.48, 1.89, 12.46], [8.29, 6.59, 6.95], [11.8, 9.83, 6.47], [7.23, 13.1, 5.13], [11.72, 3.68, 13.07], [1.57, 7.57, 10.23], [12.88, 4.85, 10.15], [0.74, 1.14, 13.9], [12.33, 1.3, 4.64], [2.75, 4.21, 9.83], [6.5, 8.9, 2.31], [8.73, 11.91, 2.02], [13.3, 5.82, 5.92], [2.54, 0.32, 12.65], [6.14, 2.98, 9.64], [9.86, 4.06, 4.87], [12.36, 6.86, 1.13], [12.65, 0.72, 6.94], [10.63, 7.46, 4.11], [10.19, 11.51, 7.11], [5.29, 13.9, 0.81], [11.6, 2.91, 1.27]]}}, "density": {"method": "The volume that VASP's r²SCAN+rVV10 gave after the learned potential's quench.", "known_error": "It was about 4% under the measured density in 32 chalcogenide glasses and films.", "g_per_cm3": 3.99}, "thermal_conductivity": {"method": "Calculated by the harmonic theory of Allen and Feldman, in r²SCAN+rVV10 without spin, by our plane-wave PAW DFT code. That relaxed the cell's atoms again at its volume, to 0.003 eV/Å, and found its force constants by perturbation theory, at 300 eV and Γ. They were interpolated to 4×4×4 wavevectors, with the long-ranged forces of the Born charges. A mode's diffusivity sums its couplings to the others by the heat flux, and we gave that sum's delta function a Gaussian's standard deviation of 0.41 meV, which is four spacings of the lower half of the modes. The modes have Bose–Einstein statistics, and the structure is frozen at every temperature. Anharmonicity, the long free paths of sound waves, any electrons' heat and a film's interfaces are left out.", "known_error": "It usually reads low, and it failed its check on changes. For about 35 chalcogenide glasses and films at room temperature, it gave a median of about 0.75 of the measured value, and 0.6 to 1.15 for eight in ten. Most bulk selenides read about 0.7, as did Ge₂Sb₂Te₅, the best-measured film, while one laboratory's films and two Te-rich glasses mostly read high. It followed the changes among bulk Ge–Ga–Se glasses, but among like tellurides it did worse than assuming none. Other temperatures are unchecked, and many such glasses soften or crystallise below 600 K.", "at_300_k_w_per_m_k": 0.15, "along_x_y_and_z_at_300_k_w_per_m_k": [0.181, 0.133, 0.135], "by_temperature_w_per_m_k": {"100 K": 0.138, "150 K": 0.145, "200 K": 0.147, "250 K": 0.149, "300 K": 0.15, "400 K": 0.151, "500 K": 0.151, "600 K": 0.151}}, "run_times": ["r²SCAN+rVV10 relaxation, perturbation theory with a field and Allen–Feldman sums in our DFT code (96 atoms): 984 s on 16 vCPUs (AMD EPYC)."]}